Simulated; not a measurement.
{"formula": "CsNaGa2H8", "space_group": "R-3", "property": "refractive index and optical absorption", "method": {"name": "r²SCAN by independent particles, moved to HSE06's gap, without excitons, local fields, phonons or spin–orbit coupling", "program": "dft", "known_error": "In our tests on 54 crystals with direct gaps over 1.2 eV, it missed the refractive index measured below the gap by 3% on average, while Abbe numbers were about a quarter too high, and absorption near the edge was often only half the measured."}, "notes": ["The onsets share the error of HSE06's gap. In our tests on 19 crystals other than halides to which it gave over 6 eV, HSE06 missed the measured gap, mostly an edge of absorption, by 0.65 eV on average, and was usually too narrow.", "Coordinates of k are in the reciprocal axes of the conventional cell.", "The remaining notes are on the crystal's structure and ground state.", "The gap in r²SCAN is typically 20 to 30% too narrow, by our tests."], "values": {"refractive_index_at_long_wavelengths": 1.62, "electronic_permittivity": 2.63, "refractive_index_at_589_nm": 1.65, "refractive_index_at_589_nm_by_polarisation": {"across c": 1.65, "along c": 1.64}, "birefringence_at_long_wavelengths": 0.009, "birefringence_at_589_nm": 0.009, "abbe_number": 32, "onset_of_direct_absorption_at_1_per_μm_eV": 6.44, "onset_above_band_gap_eV": 0.21, "onset_of_direct_absorption_at_10_per_μm_eV": 6.61, "direct_absorption_at_589_nm_per_μm": 0, "efficiency_of_an_ideal_solar_cell_0.5_μm_thick_by_direct_absorption_percent": 0.0}, "structure": {"cell": {"a": 5.307, "c": 24.59}, "sites": [["Cs", "3a", 0, 0, 0], ["Na", "3b", 0, 0, 0.5], ["Ga", "6c", 0, 0, 0.2417], ["H", "6c", 0, 0, 0.3066], ["H", "18f", 0.0114, 0.2898, 0.2224]], "relaxed_in": "r²SCAN", "starting_structure": "a calculated one, made by putting other elements into a structure from the Materials Project or the Crystallography Open Database and relaxing it with the learned potential PET-OMat"}, "ground_state": {"method": "r²SCAN", "program": "dft", "energy_above_hull_meV_per_atom": 5, "magnetic_order": "none"}, "notes_on_the_results": {"notes": ["Every transition is moved up by 0.69 eV, which makes the least direct gap 6.44 eV, as in HSE06. The band gap in HSE06 is 6.23 eV, and without phonons nothing is absorbed between the two.", "The transition across r²SCAN's least direct gap, at a point near k = (0.42, −0.41, 0.99), is weak: its Kane energy 2|p|²/m is 0.22 eV, as a mean over polarisations (0.13 across c and 0.39 along c). The first transition at that point whose mean Kane energy is 1 eV or more lies 0.42 eV higher.", "The polarisations' onsets lie close together: their spread, from where one reaches 1 per μm to where all do, is 0.05 eV.", "Up to 13 eV, the mean ε₂, smoothed by 0.1 eV, has a peak of 6.8 at 7.5 eV."]}, "run_times": {"this_property": ["HSE06 single point with band energies (12 atoms, 32 k-points, bands at 2 k-points): 10 s on 16 vCPUs (AMD EPYC).", "r²SCAN single point with independent-particle optics (12 atoms, 81 k-points, 70 bands, k·p interpolation between the k-points): 26 s on 4 vCPUs (AMD EPYC).", "r²SCAN single point with independent-particle optics (12 atoms, 81 k-points, 1 k-point for the optics, 28 empty bands): 9 s on 4 vCPUs (AMD EPYC).", "Together these used 5.0 vCPU-minutes."]}}